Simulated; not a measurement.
{"formula": "Ba2BiFeS5", "space_group": "Pnma", "property": "relaxed structure and ground state", "method": {"name": "r²SCAN+D3", "program": "dft", "in_general": "The crystal is relaxed with density functional theory in a plane-wave PAW code, using r²SCAN+D3, with spin. That is r²SCAN, a meta-GGA functional, with the D3(BJ) correction for dispersion forces. DFT starts from a learned potential's guess (PET-MAD or PET-OMat) where that lies near the starting structure, and from the starting structure too where the guess goes far. A few collinear magnetic orders are tried wherever a moment survives, and the relaxation keeps the starting symmetry unless such an order lowers it. All this is at 0 K, for perfectly ordered crystals, without zero-point energy, spin–orbit coupling or a Hubbard U. D3 adds an attraction between pairs of atoms, whose strength goes by their elements and their numbers of neighbours. It is used with Becke–Johnson damping and without its three-body term. D4 has one, but its pair terms differ too, since they depend on charges and have other fitted numbers. In the binding between layers, chains or molecules, that difference outweighed the triples in about half of 38 crystals that we compared. For some elements the pairs' strength can change abruptly with the number of neighbours, which put steps of up to 75 meV per atom in the energies of their measured crystals as we scaled the cells. Such steps turned up with Cr, Mn, Fe, Co, Ni, Ge, Mo, Tc, Ru, Pd, In, Sn, W, Re, Tl and Pb, though seldom with some of them.", "caveats": ["Spin–orbit coupling, which is left out, may narrow or close this gap. In our tests on 266 insulators with bismuth, pooled over methods from PBE and r²SCAN to hybrids and G₀W₀, it took 0.45 eV off the gap in the median, and up to 1.7."]}, "notes": ["The dispersion term of r²SCAN+D3 can change abruptly with an atom's number of neighbours. As we scaled measured crystals' cells, this put steps of up to 43 meV per atom in the energies of some with Fe. We didn't check this crystal or its elements' references for such a step. One could make its cell and energy wrong."], "values": {"volume_Å3_per_atom": 26.46, "density_g_per_cm3": 4.88, "formation_energy_eV_per_atom": -1.457, "band_gap_eV": 1.32, "least_direct_gap_eV": 1.34, "magnetic_order": "antiferromagnetic", "net_spin_moment_μB_per_formula_unit": 0.0, "largest_atomic_spin_moment_μB": 3.47}, "structure": {"cell": {"a": 12.109, "b": 8.882, "c": 8.856}, "sites": [["Ba", "8d", 0.1773, 0.0095, 0.1143], ["Bi", "4c", 0.4851, 0.25, 0.9637], ["Fe", "4c", 0.4047, 0.25, 0.3262], ["S", "4c", 0.0043, 0.25, 0.9664], ["S", "4c", 0.2246, 0.25, 0.3818], ["S", "4c", 0.286, 0.25, 0.87], ["S", "8d", 0.0551, 0.5465, 0.6807]], "relaxed_in": "r²SCAN+D3", "starting_structure": "a measured one from the Crystallography Open Database", "before_relaxation": {"space_group": "Pnma", "cell": {"a": 12.121, "b": 8.913, "c": 8.837}, "sites": [["Ba", "8d", 0.1774, 0.0089, 0.1166], ["Bi", "4c", 0.4827, 0.25, 0.9673], ["Fe", "4c", 0.4052, 0.25, 0.3279], ["S", "4c", 0.0054, 0.25, 0.963], ["S", "4c", 0.2249, 0.25, 0.3835], ["S", "4c", 0.2854, 0.25, 0.8737], ["S", "8d", 0.0552, 0.5457, 0.6815]]}}, "measured": ["Measured at an unlisted temperature: a = 12.121 Å, b = 8.913 Å and c = 8.837 Å (Geng et al., Inorganic Chemistry, 2011; COD 4324723). The relaxed volume is 0.2% smaller. In the measured cell, the relaxed fractional coordinates put every atom within 0.05 Å of its measured place."], "notes_on_the_results": {"notes": ["Relaxed Ba₂BiFeS₅: space group Pnma, 36 atoms in the primitive cell, 26.46 Å³ per atom, 4.88 g/cm³", "Neighbours: Ba has 8 S at 3.24 to 3.37 Å. Bi has 6 S (3 at 2.55 to 2.68 and 3 at 3.05 to 3.21 Å) [1 more S at 3.82 Å]. Fe has 4 S (1 at 2.20, 1 at 2.24 and 2 at 2.27 Å) [FeS₄ tetrahedron]. S1 has 1 Fe at 2.20 Å and 4 Ba (2 at 3.26 and 2 at 3.27 Å). S2 has 1 Fe at 2.24 Å, 1 Bi at 3.21 Å and 4 Ba (2 at 3.24 and 2 at 3.31 Å). S3 has 1 Bi at 2.55 Å and 4 Ba (2 at 3.26 and 2 at 3.31 Å). S4 has 1 Fe at 2.27 Å, 2 Bi at 2.68 and 3.05 Å and 2 Ba at 3.31 and 3.37 Å. The shortest Bi–Fe distance is 3.35 Å and Ba–Fe 3.58 Å.", "Formation energy: −1.457 eV per atom, from bcc Ba (space group Im-3m), rhombohedral Bi (space group R-3m), ferromagnetic bcc Fe (space group Im-3m) and orthorhombic S₈ (space group Fddd).", "Magnetism: antiferromagnetic, with no net moment. Spins are opposed in all of the Fe–Fe pairs at 5.88 Å and in half at 6.20 Å. The moments within atomic spheres, whose radii are about 0.4 of each atom's shortest bond and so grow with it, are Fe ±3.47, S1 ±0.18, S2 ±0.15, S4 ±0.13 μB.", "This is the lowest state found from ten collinear starts. On the structure relaxed from parallel spins, rougher runs with fewer k-points give the states these energies in meV per Fe, by the share of Fe–Fe pairs that are opposed: this order (all at 5.88 Å and half at 6.20 Å), −15.6; half at 5.88 Å and half at 6.20 Å, −14.2; half at 5.88 Å and none at 6.20 Å, −9.4; all at 5.88 Å and none at 6.20 Å, −9.3; parallel, 0. With the full k-points, and relaxed only where that promised a gain, this state lies 14.8 meV per Fe below parallel spins. Relaxing this order promised next to no gain, so its structure is the one to which the parallel start relaxed. The list leaves out further states, from −8.8 up.", "Band gap (r²SCAN+D3): 1.32 eV, indirect. The least direct gap is 1.34 eV. That is in the zone of the magnetic cell, which is twice as large as the crystal's primitive cell and folds its bands. Spin–orbit coupling, which is left out, may narrow or close this gap. In our tests on 266 insulators with bismuth, pooled over methods from PBE and r²SCAN to hybrids and G₀W₀, it took 0.45 eV off the gap in the median, and up to 1.7."]}, "run_times": {"this_calculation": ["The learned potential PET-OMat, first guess at the structure, which DFT may not use (36 atoms): 11 s on 4 vCPUs (AMD EPYC).", "r²SCAN+D3 single point, 12 runs (spin-polarised): from 12 s (36 atoms, 18 k-points, light settings) to 3.1 min (72 atoms, 24 k-points) on 16 vCPUs, summing to 9.2 min.", "r²SCAN+D3 single point, 4 runs (36 atoms, 8 k-points, light settings): from 25 s to 43 s (spin-polarised) on 4 vCPUs (Intel Xeon), summing to 2.5 min.", "r²SCAN+D3 relaxation (36 atoms, 18 k-points, spin-polarised, 7 steps): 91 s on 16 vCPUs (AMD EPYC).", "r²SCAN+D3 single point with band energies, 3 runs (72 atoms, 24 k-points, spin-polarised): from 3.1 min (bands at 27 k-points) to 4.7 min (bands at 17 k-points) on 16 vCPUs, summing to 12 min.", "s-dftd3, D3 dispersion energies at several volumes (36 atoms): 2 s on 4 vCPUs (AMD EPYC).", "Together these used 6.2 vCPU-hours."]}}